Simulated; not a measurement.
{"formula": "TaNb14Ir", "space_group": "Cmmm", "property": "Mössbauer parameters", "of": {"nucleus": "193Ir"}, "method": {"name": "r²SCAN", "program": "dft", "known_error": "These runs use's own PAW data, which differ from the ground state's."}, "notes": ["Spin–orbit coupling is left out, which can move the gradients at and beside Ta and Ir. In our tests it moved some heavy elements' by next to nothing, and Bi's in Bi₂Se₃ by over half."], "structure": {"cell": {"a": 6.552, "b": 9.321, "c": 9.258}, "sites": [["Ta", "2a", 0, 0, 0], ["Nb", "2c", 0.5, 0, 0.5], ["Nb", "2d", 0, 0, 0.5], ["Nb", "4e", 0.25, 0.25, 0], ["Nb", "4f", 0.25, 0.25, 0.5], ["Nb", "8n", 0, 0.2489, 0.2477], ["Nb", "8o", 0.2513, 0, 0.2456], ["Ir", "2b", 0.5, 0, 0]], "relaxed_in": "r²SCAN", "starting_structure": "a calculated one from the Alexandria database"}, "values": {"sites": {"Ir": {"isomer_shift_mm_per_s": 1.45, "quadrupole_splitting_mm_per_s": 0.48, "Vzz_1e21_V_per_m2": 2.9, "asymmetry": 0.62, "Vzz_axis": "along c"}}}, "ground_state": {"method": "r²SCAN", "program": "dft", "energy_above_hull_meV_per_atom": 15, "magnetic_order": "none"}, "notes_on_the_results": {"notes": ["The parameters are for atoms at rest. Velocities are for the γ ray of 73 keV. The splitting has the sign of eQVzz, for the ground level's tabulated quadrupole moment Q of +751 mb (Stone, IAEA, INDC(NDS)-0833, 2021).", "At Ir, a coarser mesh of k-points changes the quadrupole splitting by 0.07 mm/s.", "By Löwdin's projections in the DFT code, Ir's d orbitals hold 7.80 electrons, and dxy + dx²−y² − (dxz + dyz)/2 − dz² is −0.01, with z along the axis of Vzz. These counts move charge from anions to cations, so they compare only between sites with like neighbours, and to about 0.03 electron. A positive imbalance makes Vzz more positive, but uneven p orbitals, which aren't counted, often outweigh it.", "The isomer shift is against Ir metal, from the density at the nucleus by a straight line that is fitted to the measured shifts of 7 sites. So few sites make the known error itself unsure, and five of them are complex ions, which we calculated in salts of our own choice."]}, "run_times": {"this_property": ["r²SCAN single point with electric field gradients (16 atoms, 847 k-points): 3.5 min on 4 vCPUs (Intel Xeon).", "r²SCAN single point with electric field gradients on a coarser k-mesh as a check (16 atoms, 360 k-points): 60 s on 4 vCPUs (Intel Xeon).", "r²SCAN single point (16 atoms, 800 k-points): 40 s on 16 vCPUs (AMD EPYC).", "Together these used 29 vCPU-minutes."]}}